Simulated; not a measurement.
{"formula": "TeI", "space_group": "P-1", "property": "effective masses", "method": {"name": "r²SCAN+rVV10 without spin–orbit coupling or phonons, as the bare bands' conductivity masses, averaged over each edge's carriers at 300 K", "program": "The DFT code and BoltzTraP2 26.3.1", "known_error": "In our tests against HSE06 with spin–orbit coupling, r²SCAN's mean masses were 8% off for the electrons of 12 semiconductors and 13% off for the holes of nine, which were mostly too light."}, "notes": ["A carrier's mass is the harmonic mean over directions.", "The distance to the next band is the least at one k-point, among the states within 0.1 eV of the edge.", "Spin–orbit coupling on its heavy atoms can change the masses markedly.", "Coordinates of k are in the reciprocal axes of the conventional cell.", "The remaining notes are on the crystal's structure and ground state.", "A real form can lie above another if it is made at high pressure or temperature. DFT can also misrank two forms, as r²SCAN puts rutile above anatase, and hcp Co above bcc."], "caution": "The crystal's structure or ground state is in some doubt; see the notes after the results.", "values": {"electron_mass_mₑ": 0.31, "electron_masses_by_direction_mₑ": {"at 6° from c": 0.24, "at 8° from b": 0.28, "at 9° from the normal to the bc plane": 0.53}, "electron_density_of_states_mass_mₑ": 0.3, "effective_density_of_conduction_states_at_300_K_per_cm3": 4.2e+18, "conduction_bottom_at": "zone-boundary point k = (0.5, 0, −0.5)", "distance_to_the_next_conduction_band_eV": 0.21, "hole_mass_mₑ": 1.8, "hole_masses_by_direction_mₑ": {"at 7° from c": 0.91, "at 8° from b": 2.1, "at 3° from the normal to the bc plane": 26}, "hole_density_of_states_mass_mₑ": 3.3, "effective_density_of_valence_states_at_300_K_per_cm3": 1.5e+20, "valence_top_at": "zone-boundary point k = (0, 0, 0.5)", "distance_to_the_next_valence_band_eV": 0.09}, "structure": {"cell": {"a": 8.083, "b": 8.213, "c": 9.993, "alpha": 89.74, "beta": 103.31, "gamma": 104.44}, "sites": [["Te", "2i", 0.003, 0.4851, 0.1989], ["Te", "2i", 0.0053, 0.0093, 0.1954], ["Te", "2i", 0.2641, 0.8126, 0.8122], ["Te", "2i", 0.2715, 0.3175, 0.2886], ["I", "2i", 0.2891, 0.8185, 0.5405], ["I", "2i", 0.2896, 0.3198, 0.5682], ["I", "2i", 0.2971, 0.3121, 0.9309], ["I", "2i", 0.3017, 0.8386, 0.1742]], "relaxed_in": "r²SCAN+rVV10", "starting_structure": "a measured one from the Crystallography Open Database"}, "ground_state": {"method": "r²SCAN+rVV10", "program": "dft", "energy_above_hull_meV_per_atom": 8, "magnetic_order": "none"}, "notes_on_the_results": {"notes": ["The valence band comes within 0.02 eV of its top at the zone-boundary point k = (0.5, 0, −0.5) too.", "The remaining notes are on the crystal's structure and ground state.", "Another structure of this formula, a measured one (COD 1527659) in space group C2/m, lies 8 meV per atom below the crystal.", "At its size, the gap in r²SCAN+rVV10 is typically 20 to 40% too narrow, by our tests, and can be under half the real one."]}, "run_times": {"this_property": ["r²SCAN+rVV10 single point with band energies, 6 runs (16 atoms, 18 k-points): from 10 s (bands at 20 k-points) to 67 s (bands at 320 k-points) on 16 vCPUs (AMD EPYC), summing to 4.2 min.", "BoltzTraP2, band interpolation and Boltzmann transport (16 atoms, 9 bands, 578 irreducible k-points): 32 s on 4 vCPUs (AMD EPYC).", "Together these used 69 vCPU-minutes."]}}